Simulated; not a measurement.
{"formula": "SrPt2GaGe", "space_group": "P4/nmm", "property": "optical response and colour of a metal", "method": {"name": "r²SCAN", "program": "dft", "known_error": "In our tests on 21 metals, its reflectance near 633 nm missed the measured one by 4 percentage points in the median, but by 19 to 28 in copper, TiN and AuAl₂, and in an earlier test by 38 in VN."}, "notes": ["The spectrum is that of independent particles, without local fields or spin–orbit coupling. The free electrons' damping isn't calculated, but taken as 0.1 eV. The transitions between bands are smeared by 0.1 eV, and their lifetimes, which would smooth peaks and dips, are left out.", "A reflectance is a flat surface's at normal incidence, and the colour is that of its mirror reflection in daylight. They and ε are means over polarisations. The film is free-standing and has that mean ε, and the sunlight is AM1.5G. The sphere is far smaller than the wavelength, and a value for a range is a mean over photon energy.", "The lowest plasmon is taken as the first energy at which ε₁ rises through zero with an ε₂ under 2, or under 5 if that zero is sharp. The strongest peak of energy loss can lie far higher. Over 8 eV ε₁ often grazes zero, so the plasmon can be many eV wide, and another zero could have counted. Its energy hasn't been tested against measurement."], "caution": "The crystal's structure or ground state is in some doubt; see the notes after the results.", "values": {"unscreened_plasma_energy_of_free_electrons_eV": 4.63, "least_unscreened_plasma_energy_over_polarisations_eV": 2.78, "polarisation_of_plasmon_and_onset": "across c", "lowest_plasmon_eV": 12.8, "interband_onset_eV": null, "reflectance_percent": {"450 nm": 49, "550 nm": 67, "633 nm": 68, "650 nm": 69}, "permittivity_at_633_nm": {"ε1": -11, "ε2": 14}, "interband_ε2": {"0.5 eV": 70, "0.75 eV": 45, "1 eV": 39, "1.25 eV": 28, "1.5 eV": 25, "2 eV": 14, "3 eV": 6.9, "5 eV": 4.6}, "plasmonic_quality_−ε1/ε2_at_633_nm": 0.77, "colour_CIELAB": {"L*": 85, "a*": -2, "b*": 15, "C*": 15}, "sunlight_absorbed_by_an_opaque_piece_percent": 33, "daylight_through_a_10_nm_film_percent": 35, "width_of_hyperbolic_range_eV": 0.0, "absorption_of_a_small_sphere_in_water_um2_per_um3": {"400 to 700 nm": 28, "700 to 1350 nm": 4.0}, "mean_interband_ε2_from_800_to_2500_nm": 38}, "structure": {"origin_choice": 2, "cell": {"a": 4.453, "c": 9.971}, "sites": [["Sr", "2c", 0.25, 0.25, 0.2497], ["Pt", "2a", 0.75, 0.25, 0], ["Pt", "2c", 0.25, 0.25, 0.6212], ["Ga", "2c", 0.25, 0.25, 0.8763], ["Ge", "2b", 0.75, 0.25, 0.5]], "relaxed_in": "r²SCAN", "starting_structure": "a calculated one from the Open Quantum Materials Database"}, "ground_state": {"method": "r²SCAN", "program": "dft", "energy_above_hull_meV_per_atom": 15, "magnetic_order": "none"}, "notes_on_the_results": {"notes": ["The free electrons' plasma energy is 4.63 eV (5.3 across c and 2.8 along c). The plasmon is given for light polarised across c, where the crystal conducts best. That polarisation's ε₁ first rises through zero at 4.47 eV, but with an ε₂ of 4.5 that is too damped to count as a plasmon. With such a loss a zero counts only if its width is under a fifth of its energy, and this one's width is 2.71 eV. The lowest zero that is sharp, or has little loss, is the plasmon at 12.80 eV.", "Up to 8 eV, the mean ε₂ of the transitions between bands has a local peak of 7.3 at 6.0 eV. For light polarised across c, the ε₂ of the transitions between bands is already over 1 at 0.3 eV, the lowest energy that is looked at, so no onset is given. A clear window, in which it stays under 1 just above the plasmon, is looked for only where the plasmon lies under 5 eV.", "At 633 nm, depending on the polarisation, it reflects 70% across c and 65% along c, a contrast of 5 points.", "Between 0.5 and 5 eV, a small sphere of it in water absorbs with its most prominent peak at 4.24 eV, where its cross-section for each volume is 63 μm² per μm³ and ε is −0.82 + 4.8i for the polarisation that absorbs most. The sphere's plasmon needs ε₁ near −3.5 and a small ε₂.", "From 0.55 eV to 1.40 eV, ε₁ is negative for one polarisation and positive for another, and that is the widest of several such stretches. But to count as hyperbolic it has to be larger in size than ε₂ in both, and no such range is 0.05 eV wide. Within that stretch it comes nearest at 0.92 eV, where ε is −40 + 43i across c and 18 + 38i along c.", "The remaining notes are on the crystal's structure and ground state.", "Another structure of this formula, one from OQMD in space group P4/nmm too but with its atoms arranged differently, lies 15 meV per atom below the crystal."]}, "run_times": {"this_property": ["r²SCAN single point with independent-particle optics (10 atoms, 294 k-points, 147-point k-mesh for the optics, 164 bands, k·p interpolation between the k-points): 91 s on 4 vCPUs (AMD EPYC)."]}}